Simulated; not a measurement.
{"formula": "Li2PtS2", "space_group": "Immm", "property": "refractive index and optical absorption", "method": {"name": "r²SCAN by independent particles, moved to HSE06's gap, without excitons, local fields, phonons or spin–orbit coupling", "program": "dft", "known_error": "In our tests on 54 crystals with direct gaps over 1.2 eV, it missed the refractive index measured below the gap by 3% on average, while Abbe numbers were about a quarter too high, and absorption near the edge was often only half the measured."}, "notes": ["If p, d or f levels of Pt form a band edge, spin–orbit coupling mixes them, which can brighten a weak or forbidden transition, though not one that parity forbids, and can shrink the spread between polarisations.", "The onsets share the error of HSE06's gap. In our tests on nine compounds of Pd, Pt or Ir without moments, none an oxide, fluoride or chloride, HSE06 missed the measured gap by 0.3 eV on average, either way.", "Coordinates of k are in the reciprocal axes of the conventional cell."], "values": {"refractive_index_at_long_wavelengths": 2.58, "electronic_permittivity": 6.67, "refractive_index_at_589_nm": 2.81, "refractive_index_at_589_nm_by_polarisation": {"along a": 3.08, "along b": 2.3, "along c": 2.99}, "birefringence_at_long_wavelengths": 0.64, "birefringence_at_589_nm": 0.776, "abbe_number": null, "onset_of_direct_absorption_at_1_per_μm_eV": 2.72, "onset_above_band_gap_eV": 1.06, "onset_of_direct_absorption_at_10_per_μm_eV": 2.95, "direct_absorption_at_589_nm_per_μm": 0, "efficiency_of_an_ideal_solar_cell_0.5_μm_thick_by_direct_absorption_percent": 6.0}, "structure": {"cell": {"a": 3.469, "b": 4.054, "c": 11.922}, "sites": [["Li", "4i", 0, 0, 0.3424], ["Pt", "2b", 0, 0.5, 0.5], ["S", "4i", 0, 0, 0.1324]], "relaxed_in": "r²SCAN", "starting_structure": "a calculated one from the Alexandria database"}, "ground_state": {"method": "r²SCAN", "program": "dft", "energy_above_hull_meV_per_atom": 57, "magnetic_order": "none"}, "notes_on_the_results": {"notes": ["Every transition is moved up by 0.81 eV, which makes the least direct gap 2.31 eV, as in HSE06. The band gap in HSE06 is 1.66 eV, and without phonons nothing is absorbed between the two.", "The transition across r²SCAN's least direct gap, at a point near k = (0.22, 0, 1), is weak: its Kane energy 2|p|²/m is 0.04 eV, as a mean over polarisations (0.00 along a, 0.13 along b and 0.00 along c). The first transition at that point whose mean Kane energy is 1 eV or more lies 2.30 eV higher.", "Direct absorption that is under 1 per μm, but can still matter in a thick piece, begins at the least direct gap of 2.31 eV.", "Some polarisation reaches 1 per μm at 2.63 eV, and at 2.94 eV all of them do, a spread of 0.30 eV. By axis, it is first reached at 2.94 eV along a, 2.76 eV along b and 2.63 eV along c.", "Up to 9 eV, the mean ε₂, smoothed by 0.1 eV, has peaks of 11 at 4.7 eV and 6.4 at 7.1 eV.", "The mean index rises by 0.2600 from 656 to 486 nm, for an Abbe number of 7.0, which doesn't count, since the crystal absorbs at or near those wavelengths.", "Sunlight (AM1.5G) offers 23.7 mA/cm² above the band gap of 1.66 eV, of which a film 500 nm thick on a mirror, with no reflection at its front, absorbs 4.9 by direct transitions. With only the radiative loss of a perfect absorber with that gap, a film's efficiency would be 6.0%. With so indirect a gap a real film also absorbs with a phonon's help, as silicon does, and could be far more efficient.", "Spin–orbit coupling, which is left out, widens the band gap by 0.05 eV, but hardly changes the least direct one.", "The remaining notes are on the crystal's structure and ground state.", "At its size, the gap in r²SCAN is typically 20 to 40% too narrow, by our tests, and can be under half the real one."]}, "run_times": {"this_property": ["HSE06 single point with band energies (5 atoms, 243 k-points, bands at 5 k-points): 15 s on 16 vCPUs (Intel Xeon).", "r²SCAN single point with independent-particle optics (5 atoms, 392 k-points, 196-point k-mesh for the optics, 41 bands, k·p interpolation between the k-points): 30 s on 4 vCPUs (Intel Xeon).", "r²SCAN single point with independent-particle optics (5 atoms, 392 k-points, 1 k-point for the optics, 14 empty bands): 7 s on 4 vCPUs (AMD EPYC).", "Together these used 6.5 vCPU-minutes."]}}